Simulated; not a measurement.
{"formula": "Ra2CmSbO6", "space_group": "Fm-3m", "property": "band gap", "method": {"name": "HSE06, without phonons or spin–orbit coupling, but for the values that name the coupling", "program": "dft", "known_error": "We have no test on such magnets, and in our tests on four magnetic dioxides of actinides HSE06 missed the measured gap by 0.3 eV on average."}, "notes": ["Whether the gap is direct is judged in the zone of the magnetic cell, which is twice as large as the crystal's primitive cell and folds its bands.", "That is with the moments along c, and is only an estimate, since a magnet's band edges may be other states in the two methods.", "The remaining notes are on the crystal's structure and ground state.", "Nearly all the compounds of Cm and Ra from which the hull is built are copies of like elements' compounds, so a missing competing phase is likelier than usual.", "r²SCAN can choose the wrong magnetic order, or give one to a crystal that really has none."], "structure": {"cell": {"a": 8.645}, "sites": [["Ra", "8c", 0.25, 0.25, 0.25], ["Cm", "4a", 0, 0, 0], ["Sb", "4b", 0.5, 0.5, 0.5], ["O", "24e", 0.2681, 0, 0]], "relaxed_in": "r²SCAN", "starting_structure": "a guess, made by putting other elements into another crystal's structure, with its cell estimated from like compounds, by learned potentials and a fit to DFT's volumes"}, "values": {"band_gap_eV": 4.15, "gap_type": "indirect", "least_direct_gap_eV": 4.5, "band_gap_with_spin_orbit_eV": 3.69}, "ground_state": {"method": "r²SCAN", "program": "dft", "energy_above_hull_meV_per_atom": 0, "band_gap_eV": 2.95, "band_gap_with_spin_orbit_eV": 2.5, "magnetic_order": "antiferromagnetic"}, "notes_on_the_results": {"notes": ["The gap with spin–orbit coupling is HSE06's, less the 0.46 eV that the coupling takes from the gap in r²SCAN on this structure.", "The remaining notes are on the crystal's structure and ground state.", "The crystal's relaxation began in space group R-3 with 10 atoms in the primitive cell, and ended within 0.03 Å of the higher symmetry of space group Fm-3m."]}, "run_times": {"this_property": ["HSE06 single point with band energies (20 atoms, 18 k-points, bands at 7 k-points, spin-polarised): 14 min on 32 vCPUs (Intel Xeon)."]}}